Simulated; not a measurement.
{"formula": "Pt2Ge", "space_group": "P-62m", "property": "Seebeck coefficient against doping and temperature", "of": {"carriers": "electrons"}, "method": {"name": "Boltzmann equation at a constant relaxation time, on r²SCAN's bands with spin–orbit coupling", "program": "The DFT code and BoltzTraP2 26.3.1", "known_error": "In our tests on six undoped semimetals at 300 K, it had the wrong sign in four, and missed the measured coefficients by 9 to 177 μV/K. In later tests with the DFT code on ScAs and WSi₂, whose bands overlap by over 1 eV, it had the right signs, and missed their small coefficients by up to 7 μV/K. Our only test on a doped crystal whose bands overlap by over 0.1 eV in r²SCAN was Cu₃SbSe₄, which is really a semiconductor, and there it missed measured coefficients by up to 340 μV/K."}, "notes": ["Each mass is that of one parabolic band with as many electrons and the same conductivity or Seebeck coefficient. Those are of the electrons alone, and count the undoped crystal's own among them.", "The values without an axis are for grains of all orientations side by side.", "While one sign of carrier conducts, the coefficient depends on how the relaxation time changes with energy, and not on its length. The second set of values has scattering in proportion to the density of states, which in doped crystals missed measurements by more, nearly always falling short, and sometimes had the wrong sign. Among undoped semimetals it had the measured sign in CoSi, NbP, NbAs, TaAs and ScAs, but on r²SCAN's bands not in Fe₂VAl.", "Doping only moves the Fermi level in the static crystal's bands, which is crude at 10²¹ per cm³. Phonon drag and polarons are left out, and whether the crystal can be so doped or so heated isn't calculated.", "The remaining notes are on the crystal's structure and ground state.", "A real form can lie above another if it is made at high pressure or temperature. DFT can also misrank two forms, as r²SCAN puts rutile above anatase, and hcp Co above bcc."], "caution": "Some of these results are doubtful; see the notes after them.", "structure": {"cell": {"a": 6.724, "c": 3.558}, "sites": [["Pt", "3f", 0.3782, 0, 0], ["Pt", "3g", 0.7171, 0, 0.5], ["Ge", "1a", 0, 0, 0], ["Ge", "2d", "1/3", "2/3", 0.5]], "relaxed_in": "r²SCAN", "starting_structure": "a calculated one from the Materials Project"}, "values": {"net_doping_per_cm3": [1e+18, 1e+19, 1e+20, 1e+21], "seebeck_coefficient_microvolt_per_K": {"300 K": [3, 3, 3, 3], "600 K": [6, 6, 6, 6], "900 K": [8, 8, 8, 8]}, "seebeck_coefficient_with_scattering_by_density_of_states_microvolt_per_K": {"300 K": [-6, -6, -6, -3], "600 K": [-11, -11, -10, -7], "900 K": [-16, -16, -16, -12]}, "seebeck_coefficient_by_axis_microvolt_per_K": {"a": {"300 K": [2, 2, 2, 1], "600 K": [4, 4, 4, 2], "900 K": [5, 5, 5, 2]}, "c": {"300 K": [4, 4, 4, 5], "600 K": [8, 8, 8, 11], "900 K": [12, 12, 12, 16]}}, "conductivity_over_relaxation_time_1e18_per_ohm_m_s": {"300 K": [320, 320, 320, 310], "600 K": [320, 320, 320, 310], "900 K": [320, 320, 320, 310]}, "conductivity_over_relaxation_time_by_axis_1e18_per_ohm_m_s": {"a": {"300 K": [250, 250, 250, 240], "600 K": [250, 250, 250, 250], "900 K": [250, 250, 250, 250]}, "c": {"300 K": [470, 470, 460, 440], "600 K": [460, 460, 460, 440], "900 K": [460, 460, 450, 430]}}, "undoped_seebeck_coefficient_microvolt_per_K": {"300 K": 3, "600 K": 6, "900 K": 8}, "undoped_seebeck_coefficient_with_scattering_by_density_of_states_microvolt_per_K": {"300 K": -6, "600 K": -11, "900 K": -16}, "undoped_seebeck_coefficient_by_axis_microvolt_per_K": {"a": {"300 K": 2, "600 K": 4, "900 K": 5}, "c": {"300 K": 4, "600 K": 8, "900 K": 12}}, "undoped_conductivity_over_relaxation_time_1e18_per_ohm_m_s": {"300 K": 320, "600 K": 320, "900 K": 320}, "undoped_conductivity_over_relaxation_time_by_axis_1e18_per_ohm_m_s": {"a": {"300 K": 250, "600 K": 250, "900 K": 250}, "c": {"300 K": 470, "600 K": 460, "900 K": 460}}, "undoped_carriers_of_each_sign_per_cm3": {"300 K": 2.2e+21, "600 K": 2.2e+21, "900 K": 2.3e+21}, "fermi_level_above_the_conduction_band_bottom_eV": {"300 K": [0.96, 0.96, 0.97, 1.04], "600 K": [0.96, 0.96, 0.97, 1.04], "900 K": [0.97, 0.97, 0.98, 1.05]}, "conductivity_mass_in_electron_masses": {"300 K": [0.47, 0.47, 0.47, 0.47], "600 K": [0.47, 0.47, 0.47, 0.47], "900 K": [0.47, 0.47, 0.47, 0.47]}, "seebeck_mass_in_electron_masses": {"300 K": [0.81, 0.81, 0.81, 0.83], "600 K": [0.82, 0.82, 0.82, 0.83], "900 K": [0.82, 0.82, 0.82, 0.83]}, "overlap_of_these_bands_eV": 1.48}, "ground_state": {"method": "r²SCAN", "program": "dft", "energy_above_hull_meV_per_atom": 69, "magnetic_order": "none"}, "notes_on_the_results": {"notes": ["The undoped crystal's own electrons and holes change the coefficient by 10 μV/K or more up to 10²¹ per cm³ at 300 K, up to 10²¹ at 600 K and up to 10²¹ at 900 K, and the second set's often at heavier doping and lower temperature too. Those values, of which some even have their sign reversed, hang on the overlap, and on giving electrons and holes the same relaxation time. HSE06 gives these bands no gap.", "The bands have an overlap of 1.48 eV, against an overlap of 1.41 eV without spin–orbit coupling. A narrow gap or an overlap can change much with the method, and these results with it.", "Within 0.3 eV of their bottom, the conduction bands have minima at Γ (one valley).", "BoltzTraP2 interpolated the bands from 743 k-points that symmetry leaves distinct, and misses further points in and around the overlap by about 4 meV.", "If the real crystal has a gap, even HSE06 may leave it too narrow or closed, since the structure was relaxed without one, which can move the bonds that set it.", "The undoped values hang on the overlap, and the coefficient above all on the assumption that electrons and holes have the same relaxation time. At 300, 600 and 900 K the two sets disagree even in its sign, so the bands alone don't settle it.", "No doping that was calculated gives the coefficient the carriers' own sign, so they have no power factor.", "The remaining notes are on the crystal's structure and ground state.", "The crystal lies 69 meV per atom above another structure of this formula, one built by analogy with a form of Pt₂Si, in space group I4/mmm."]}, "run_times": {"this_property": ["r²SCAN+SOC single point with band energies, 5 runs (9 atoms, 432 k-points): from 33 s (bands at 42 k-points) to 60 s (bands at 247 k-points) on 16 vCPUs (AMD EPYC), summing to 3.8 min.", "BoltzTraP2, band interpolation and Boltzmann transport (9 atoms, 24 bands, 743 irreducible k-points): 65 s on 4 vCPUs (AMD EPYC).", "BoltzTraP2, band interpolation and search for valleys (9 atoms, 24 bands, 743 irreducible k-points): 44 s on 4 vCPUs (AMD EPYC).", "Together these used 68 vCPU-minutes."]}}